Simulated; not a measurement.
{"formula": "CaSnB2S6", "space_group": "R-3", "property": "phonon spectrum", "method": {"name": "harmonic phonons by finite displacements in r²SCAN", "program": "The DFT code for the forces and phonopy 4.13 for the interpolation, with our own scripts for the force constants and sums", "known_error": "In our tests of r²SCAN on insulators without moments, the highest optical frequency at Γ, without any longitudinal shift, was typically 1.3% from the measured one (91 crystals) and the entropy at 298 K 1.2% (62), with nine in ten within about 6 and 4%, but one soft polar mode was 30% too low."}, "notes": ["The force constants are from frozen waves at 4 distinct wavevectors, on a superlattice that is at least 12 Å across.", "The LO–TO splitting is from Born charges and ε∞ found by perturbation theory with r²SCAN.", "The optical frequencies at Γ are without the shift of the longitudinal modes.", "The sums over the modes are given whether or not the crystal survives to each temperature, and leave out anharmonicity and thermal expansion.", "An instability between the calculated wavevectors could be missed, as could a weak one to a uniform strain.", "The Debye temperature is that of a Debye spectrum with the same mean frequency, and can lie far from the usual one, which rests on the sound waves.", "The dispersion's lines are in the reciprocal axes of the conventional cell, and run from Γ up to the wave that doubles the primitive cell. A point with * is interpolated, which is least sure for the lowest branches, and can make a real mode imaginary. At ζ = 0 the longitudinal modes have their shift for that direction.", "Wavevectors q are in the reciprocal axes of the conventional cell.", "The values leave out spin–orbit coupling.", "The remaining notes are on the crystal's structure and ground state.", "The gap in r²SCAN is typically 20 to 30% too narrow, by our tests."], "structure": {"cell": {"a": 6.062, "c": 19.936}, "sites": [["Ca", "3a", 0, 0, 0], ["Sn", "3b", 0, 0, 0.5], ["B", "6c", 0, 0, 0.2381], ["S", "18f", 0.0118, 0.3039, 0.2429]], "relaxed_in": "r²SCAN", "starting_structure": "a calculated one from the Open Quantum Materials Database"}, "values": {"has_imaginary_modes": false, "highest_frequency_cm-1": 877, "optical_frequencies_at_gamma_cm-1": [68, 68, 80, 113, 113, 137, 137, 143, 184, 184, 202, 204, 204, 241, 247, 322, 322, 340, 340, 417, 426, 468, 475, 837, 837, 839, 839], "highest_longitudinal_frequency_at_gamma_cm-1": 877, "frequencies_at_zone_boundary_cm-1": {"q = (0, 0, 3/2)": [50, 50, 83, 86, 86, 105, 105, 121, 121, 124, 134, 164, 186, 186, 204, 204, 258, 290, 326, 326, 337, 337, 421, 425, 470, 474, 834, 834, 842, 842], "q = (0, 1/2, 1)": [50, 69, 75, 87, 93, 96, 120, 125, 130, 139, 150, 174, 191, 195, 216, 224, 224, 249, 317, 324, 326, 333, 424, 424, 474, 475, 843, 845, 863, 870], "q = (1/2, 0, 1/2)": [54, 64, 88, 99, 104, 105, 118, 129, 131, 137, 140, 149, 196, 199, 203, 211, 239, 244, 320, 322, 331, 332, 423, 425, 473, 476, 843, 852, 861, 873]}, "dispersion_cm-1": {"(ζ, 0, 0)": {"ζ = 0": [0, 0, 0, 68, 75, 80, 113, 113, 137, 140, 143, 184, 184, 202, 204, 241, 243, 247, 322, 322, 340, 348, 417, 426, 468, 475, 837, 837, 839, 877], "ζ = 3/4*": [52, 55, 65, 86, 89, 108, 112, 119, 129, 139, 142, 179, 186, 199, 207, 214, 236, 255, 318, 325, 334, 340, 421, 425, 471, 475, 840, 846, 851, 861], "ζ = 3/2": [50, 69, 75, 87, 93, 96, 120, 125, 130, 139, 150, 174, 191, 195, 216, 224, 224, 249, 317, 324, 326, 333, 424, 424, 474, 475, 843, 845, 863, 870]}, "(ζ, ζ, 0)": {"ζ = 0": [0, 0, 0, 68, 75, 80, 113, 113, 137, 140, 143, 184, 184, 202, 204, 241, 243, 247, 322, 322, 340, 348, 417, 426, 468, 475, 837, 837, 839, 877], "ζ = 1/3*": [56, 78, 82, 89, 91, 107, 120, 128, 136, 145, 146, 150, 189, 197, 206, 216, 239, 242, 319, 324, 327, 332, 424, 424, 475, 476, 845, 852, 860, 873], "ζ = 1/2": [50, 69, 75, 87, 93, 96, 120, 125, 130, 139, 150, 174, 191, 195, 216, 224, 224, 249, 317, 324, 326, 333, 424, 424, 474, 475, 843, 845, 863, 870]}, "(0, 0, ζ)": {"ζ = 0": [0, 0, 0, 68, 68, 108, 113, 113, 137, 137, 143, 184, 184, 202, 204, 204, 247, 290, 322, 322, 340, 340, 417, 428, 468, 476, 837, 837, 839, 839], "ζ = 3/4*": [33, 33, 55, 77, 77, 109, 109, 114, 131, 131, 140, 185, 185, 185, 204, 204, 253, 290, 324, 324, 339, 339, 419, 427, 469, 475, 835, 835, 841, 841], "ζ = 3/2": [50, 50, 83, 86, 86, 105, 105, 121, 121, 124, 134, 164, 186, 186, 204, 204, 258, 290, 326, 326, 337, 337, 421, 425, 470, 474, 834, 834, 842, 842]}}, "density_of_states": {"bin_width_cm-1": 50, "percent_of_modes": [2, 16, 18, 9, 14, 1, 13, 0, 7, 7, 0, 0, 0, 0, 0, 0, 6, 7]}, "mean_frequency_cm-1": 303, "mean_frequency_by_element_cm-1": {"Ca": 163, "Sn": 130, "B": 627, "S": 248}, "debye_temperature_of_the_mean_frequency_K": 582, "widest_gap_cm-1": 358, "branch_groups": [{"branches": 18, "range_cm-1": [0, 290], "kinetic_energy_percent": {"S": 63, "Ca": 16, "Sn": 16}}, {"branches": 4, "range_cm-1": [316, 348], "kinetic_energy_percent": {"S": 92}}, {"branches": 2, "range_cm-1": [417, 428], "kinetic_energy_percent": {"B": 56, "S": 43}}, {"branches": 2, "range_cm-1": [468, 476], "kinetic_energy_percent": {"S": 78, "B": 22}}, {"branches": 4, "range_cm-1": [834, 877], "kinetic_energy_percent": {"B": 84, "S": 16}}], "zero_point_energy_meV_per_atom": 56.4, "vibrational_free_energy_meV_per_atom": {"50 K": 56, "100 K": 53, "200 K": 39, "298 K": 16, "600 K": -92, "1000 K": -291}, "vibrational_entropy_J_per_K_mol_atoms": {"50 K": 2.7, "100 K": 8.5, "200 K": 18.5, "298 K": 26.1, "600 K": 41.5, "1000 K": 53.7}, "isochoric_heat_capacity_J_per_K_mol_atoms": {"50 K": 5.4, "100 K": 11.4, "200 K": 17.4, "298 K": 20.2, "600 K": 23.3, "1000 K": 24.3}, "isochoric_specific_heat_at_298_K_J_per_g_K": 0.543, "mean_on_site_force_constant_N_per_m": {"Ca": 73, "Sn": 160, "B": 296, "S": 171}, "rms_displacement_along_one_axis_at_298_K_Å": {"Ca": 0.115, "Sn": 0.096, "B": 0.101, "S": 0.122}, "rms_displacement_along_one_axis_at_0_K_Å": {"Ca": 0.056, "Sn": 0.039, "B": 0.061, "S": 0.058}, "rms_displacement_by_axis_at_298_K_Å": {"Ca": {"c": 0.108, "perpendicular to c": 0.119}, "Sn": {"c": 0.107, "perpendicular to c": 0.09}, "B": {"c": 0.115, "perpendicular to c": 0.094}, "S": {"c": 0.148, "perpendicular to c": 0.106}}}, "ground_state": {"method": "r²SCAN", "program": "dft", "energy_above_hull_meV_per_atom": 74, "magnetic_order": "none"}, "notes_on_the_results": {"notes": ["The zone's boundary is listed only where a wave doubles the cell. The softest mode there has 55% of its kinetic energy on S and 40% on Sn, and moves the atoms mostly perpendicular to c."]}, "run_times": {"this_property": ["r²SCAN single point, 13 runs (10 atoms, 128 k-points): 10 to 34 s each on 4 vCPUs, summing to 4.3 min.", "r²SCAN single point, 38 runs (20 atoms, 64 k-points): 8 to 34 s each on 16 vCPUs, summing to 8.0 min.", "r²SCAN DFPT permittivity and Born charges with their ground state (10 atoms, 81 k-points, further k-points of its own for the field's response): 23 s on 16 vCPUs (Intel Xeon).", "phonopy, phonon spectrum and thermal properties from given force constants (10 atoms): 4 s on 4 vCPUs (Intel Xeon).", "phonopy, phonon density of states from given force constants (10 atoms): 3 s on 4 vCPUs (Intel Xeon).", "phonopy, phonon dispersion from given force constants (10 atoms): 2 s on 4 vCPUs (Intel Xeon).", "Together these used 2.5 vCPU-hours."]}}